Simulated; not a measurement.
{"formula": "Mg7Bi", "space_group": "Fm-3m", "property": "optical response and colour of a metal", "method": {"name": "r²SCAN", "program": "dft", "known_error": "In our tests on 21 metals, its reflectance near 633 nm missed the measured one by 4 percentage points in the median, but by 19 to 28 in copper, TiN and AuAl₂, and in an earlier test by 38 in VN."}, "notes": ["The spectrum is that of independent particles, without local fields or spin–orbit coupling. The free electrons' damping isn't calculated, but taken as 0.1 eV. The transitions between bands are smeared by 0.1 eV, and their lifetimes, which would smooth peaks and dips, are left out.", "A reflectance is a flat surface's at normal incidence, and the colour is that of its mirror reflection in daylight. They and ε are means over polarisations. The film is free-standing and has that mean ε, and the sunlight is AM1.5G. The sphere is far smaller than the wavelength, and a value for a range is a mean over photon energy.", "The lowest plasmon is taken as the first energy at which ε₁ rises through zero with an ε₂ under 2, or under 5 if that zero is sharp. The strongest peak of energy loss can lie far higher. Over 8 eV ε₁ often grazes zero, so the plasmon can be many eV wide, and another zero could have counted. Its energy hasn't been tested against measurement."], "values": {"unscreened_plasma_energy_of_free_electrons_eV": 5.88, "lowest_plasmon_eV": 11.43, "interband_onset_eV": null, "reflectance_percent": {"450 nm": 82, "550 nm": 80, "633 nm": 75, "650 nm": 75}, "permittivity_at_633_nm": {"ε1": -22, "ε2": 28}, "interband_ε2": {"0.5 eV": 94, "0.75 eV": 78, "1 eV": 47, "1.25 eV": 38, "1.5 eV": 43, "2 eV": 27, "3 eV": 6.2, "5 eV": 1.4}, "plasmonic_quality_−ε1/ε2_at_633_nm": 0.8, "colour_CIELAB": {"L*": 92, "a*": -2, "b*": -2, "C*": 3}, "sunlight_absorbed_by_an_opaque_piece_percent": 21, "daylight_through_a_10_nm_film_percent": 14, "absorption_of_a_small_sphere_in_water_um2_per_um3": {"400 to 700 nm": 7.6, "700 to 1350 nm": 2.7}, "mean_interband_ε2_from_800_to_2500_nm": 58}, "structure": {"cell": {"a": 9.082}, "sites": [["Mg", "4a", 0, 0, 0], ["Mg", "24d", 0, 0.25, 0.25], ["Bi", "4b", 0.5, 0.5, 0.5]], "relaxed_in": "r²SCAN", "starting_structure": "a calculated one from the Alexandria database"}, "ground_state": {"method": "r²SCAN", "program": "dft", "energy_above_hull_meV_per_atom": 61, "magnetic_order": "none"}, "notes_on_the_results": {"notes": ["With the transitions between bands, the lowest plasmon lies at 11.43 eV, where the mean ε₁ rises through zero and ε₂, with the free electrons' part, is 0.14.", "The mean ε₂ of the transitions between bands is already over 1 at 0.3 eV, the lowest energy that is looked at, so no onset is given. A clear window, in which it stays under 1 just above the plasmon, is looked for only where the plasmon lies under 5 eV.", "The absorption of a small sphere of it in water has no strong, clear peak between 0.5 and 5 eV, but rises to 223 μm² per μm³ by 5 eV. The sphere's plasmon needs ε₁ near −3.5 and a small ε₂."]}, "run_times": {"this_property": ["r²SCAN single point with independent-particle optics (8 atoms, 7×7×7 k-mesh, 98 bands, k·p interpolation between the k-points): 32 s on 4 vCPUs (AMD EPYC)."]}}